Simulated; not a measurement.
{"title": "On amorphous HfF₄, one Hf atom takes 4 hfac in exchange for the surface's halide", "sort": "ligand exchange", "process": "A model of a step in thermal atomic layer etching. Materials and reagents are varied systematically, so this pair needn't be a known or workable etch.", "surface": "amorphous HfF₄. The reacting atom is one of the top Hf atoms, chosen for its low coordination. It starts with 6 F as neighbours, of which 2 F are terminal.", "notation": "Each energy is that of its equation's right side less the left, so it's negative where energy is released. What isn't in square brackets is a gas. hfac is hexafluoroacetylacetonate.", "series": [{"series": "On fluorides and fluorinated surfaces, a metal atom takes 4 hfac in exchange for the surface's halide", "what_changes": "the surface", "here": "amorphous HfF₄"}, {"series": "On surfaces of HfF₄, a metal atom takes 4 hfac in exchange for the surface's halide", "what_changes": "the face or the site", "here": "amorphous HfF₄"}, {"series": "On amorphous HfF₄, one Hf atom takes 4 of an anionic ligand in exchange for the surface's halide", "what_changes": "the ligand", "here": "hfac"}, {"series": "On amorphous HfF₄, one Hf atom takes one hfac after another", "what_changes": "their number", "here": 4}, {"series": "On fluorides and fluorinated surfaces, a metal atom takes as many hfac as its valence", "what_changes": "the surface", "here": "amorphous HfF₄"}], "method": {"slab": "The slab is the lowest of 16 melts that were quenched within about 25 ps by the learned potential PET-MAD with D3(BJ). Both its sides were relaxed in r²SCAN+rVV10 before its lowest atoms were held. For this record DFT relaxed all but the 41 held atoms of the slab's 105 (Hf₂₁F₈₄), in a periodic cell of 11.80 by 11.80 Å at 90° (1.39 nm²) that is 30 Å high.", "dft": "Plane-wave PAW DFT in our DFT code, with a cutoff of 570 eV (around which the plane waves fade out), the Γ point alone, Gaussian smearing of 0.02 eV and a dipole correction. Each gas is one molecule in a box, at the same cutoff. Structures were converged on r²SCAN+rVV10's own forces, to 0.03 eV/Å unless a doubt says otherwise, by our optimiser, in which a learned potential only chooses the next point. Each energy is then a single point with a search for lower electronic states, magnetic ones included. The values in HSE06-D3(BJ), rev-vdW-DF2, RPBE and ωB97M-V are such single points on r²SCAN+rVV10's structures, and not those methods' own minima or saddles. RPBE has no dispersion term, so can put a state that dispersion binds, as it does a large adsorbed molecule, far too high.", "search": "Each changed surface was searched with the potential PET-MAD-S 1.6, learned from r²SCAN without spin, with D3(BJ) added, in 432 to 624 relaxations from random starts, short hot dynamics, ligands placed anew and hops of anions. Only forms in which every ligand is whole and bonded to the reacting atom, and no other metal atom has moved by over 1.6 Å, were counted. Those counts include a deeper search, from new starts and with more moves of anions, for the surface with 3 hfac on its Hf atom and 3 F fewer, the surface with 4 hfac on its Hf atom and 4 F fewer and the surface without its Hf atom and 4 F. More starts were then made from these states' forms and their relatives' (with other ligands, or more or fewer, on this slab or a like one), and most were first relaxed and ranked with a second learned potential. Such a start led DFT to the given form of [the surface with 4 hfac on its Hf atom and 4 F fewer]. This record's counts and times leave out that ranking, and the starts that weren't kept. Molecules' shapes and spins were searched with the learned potential OrbMol-v2. DFT relaxed the lowest one or few of each, and its own lowest is given. A lower form may exist."}, "known_errors": ["This sort missed our check against the temperatures at which chlorosilanes and TiCl₄ begin to etch fluoride powders, which tests only an order. Over 17 cases, the energy of an atom's whole removal from one flat face in r²SCAN+rVV10 put 28 of 38 like pairs (74%) in the measured order, where the mark was 75% and chance gives 50%. Those cases rest on seven slabs, and no other ligand or sort of surface was tested.", "A search with twice the effort and another seed led DFT to a form of one of the changed surfaces over 0.1 eV lower in 11 of 46 repeated cases (by up to 1.33 eV). Those repeats were made without any deeper search. On halides, slabs with 1.5 to 2.1 times the atoms changed 12 cases' energies by 0.076 eV on average (2.1% of their mean size), and by at most 0.22. VASP, on the same structures and where it found the same total moments, changed 26 cases' energies by 0.035 eV on average (1.3% of their mean size), and by at most 0.18. A finer k-mesh changed 24 cases' energies by 0.007 eV on average (0.2% of their mean size), and by at most 0.08.", "With two or more ligands on the atom, one search alone can miss a far lower form. ", "Molecules and crystals passed our check of the changes between like cases, against measured or tabulated enthalpies, which include the vibrations that these energies lack. r²SCAN+rVV10's mean errors, with their shares of the enthalpies' mean size, were 0.17 eV (5%) for 19 sublimations of halides, 0.10 eV (9%) for 13 gaseous dimers and adducts, 0.31 eV (33%) for 9 gas reactions that each exchange two to four F for Cl (half of it from InF₃ alone) and 0.33 eV (35%) for 4 reactions that form gaseous acetylacetonates. In the first two groups its values mostly lie above the enthalpies. On r²SCAN+rVV10's structures the four shares were 4, 8, 50 and 52% in HSE06-D3(BJ); 11, 10, 39 and 46% in rev-vdW-DF2; 43, 42, 41 and 53% in RPBE; 4, 5, 35 and 24% in ωB97M-V.", "Energies are electronic ones, extrapolated to no smearing, with no zero-point, thermal or entropy terms and no spin–orbit coupling. They hold for this slab and coverage, and the slab's size wasn't varied for this case.", "These are differences between minima. No barrier was calculated, nor any decomposition of the ligands, and each gas is the one written molecule, though some would condense or form larger ones."], "doubts": ["An amorphous surface has many unlike sites, and this is one site of one small model.", "Some of these results are doubtful; see the notes after them."], "values": [{"quantity": "energy to take up the last ligand from its acid", "definition": "[the surface with 3 hfac on its Hf atom and 3 F fewer] + Hhfac → [the surface with 4 hfac on its Hf atom and 4 F fewer] + HF", "eV": {"r²SCAN+rVV10": 0.3, "HSE06-D3(BJ)": 0.38, "rev-vdW-DF2": 0.3, "RPBE": 0.54, "ωB97M-V": 0.27}, "agreement": "The 4 methods with dispersion agree on the sign, and span 0.11 eV, or 37% of r²SCAN+rVV10's value. RPBE, without dispersion, has the same sign as r²SCAN+rVV10."}, {"quantity": "energy for the atom to leave with its ligands", "definition": "[the surface with 4 hfac on its Hf atom and 4 F fewer] → [the surface without its Hf atom and 4 F] + Hf(hfac)₄", "eV": {"r²SCAN+rVV10": 2.2, "HSE06-D3(BJ)": 1.42, "rev-vdW-DF2": 1.18, "RPBE": -2.42, "ωB97M-V": 2.18}, "agreement": "The 4 methods with dispersion agree on the sign, and span 1.02 eV, or 46% of r²SCAN+rVV10's value. RPBE, without dispersion, has the opposite sign to r²SCAN+rVV10."}, {"quantity": "energy for the atom to leave as its plain halide", "definition": "[the starting surface] → [the surface without its Hf atom and 4 F] + HfF₄", "eV": {"r²SCAN+rVV10": 3.0, "HSE06-D3(BJ)": 2.72, "rev-vdW-DF2": 2.23, "ωB97M-V": 3.05}}, {"quantity": "energy of the whole removal from this site", "definition": "[the starting surface] + 4 Hhfac → [the surface without its Hf atom and 4 F] + Hf(hfac)₄ + 4 HF", "eV": {"r²SCAN+rVV10": 2.27, "HSE06-D3(BJ)": 2.2, "rev-vdW-DF2": 1.93, "RPBE": 2.02, "ωB97M-V": 2.08}, "agreement": "The 4 methods with dispersion agree on the sign, and span 0.34 eV, or 15% of r²SCAN+rVV10's value. RPBE, without dispersion, has the same sign as r²SCAN+rVV10."}], "notes": ["In the search for the surface with 3 hfac on its Hf atom and 3 F fewer, the learned potential met a form 0.82 eV below its own lowest, in which a ligand was no longer bonded to the reacting atom, and which DFT didn't calculate. That form was passed over, so the state may be metastable.", "With 3 hfac, the Hf atom has moved 2.2 Å from its site.", "In the search for the surface with 4 hfac on its Hf atom and 4 F fewer, the learned potential met a form 0.28 eV below the given one, in which a ligand was no longer bonded to the reacting atom, and which DFT didn't calculate. That form was passed over, so the state may be metastable.", "With 4 hfac, the Hf atom has moved 3.2 Å from its site, and is already partly removed."], "states": {"about": "All of these are r²SCAN+rVV10's, unless a key names another method. An atom's number is its place in the cell, and a bonded neighbour is any atom within about 1.3 times the sum of the covalent radii. A slab's gap and edges are those of the whole thin slab at its k-points, surface states and underside included, so they aren't the material's own. Where a molecule has no bound empty level, its LUMO is a state of its box. The dipole is the whole cell's, and is positive where its positive end is on top. Numbers differ from state to state. Positions are those of the reacting atom, its ligands and their bonded neighbours, or of the atoms around a vacancy, with the vacuum along +z.", "each": [{"state": "the starting surface", "formula": "Hf₂₁F₈₄", "bonded_neighbours_Å": {"Hf101": "F58 1.88, F29 1.88, F81 2.06, F43 2.08, F40 2.08, F64 2.14"}, "bonds_that_tie_it_to_the_surface_Å": {"Hf101": [2.06, 2.08, 2.08, 2.14]}, "bader_charges_e": {"Hf101": 2.89}, "gap_eV": {"r²SCAN+rVV10": 6.51, "HSE06-D3(BJ)": 8.09}, "band_edges_from_the_vacuum_eV": {"r²SCAN+rVV10": {"highest_filled": -10.42, "lowest_empty": -3.9}, "HSE06-D3(BJ)": {"highest_filled": -11.54, "lowest_empty": -3.45}}, "dipole_e_Å": 0.31, "positions_Å": "F29 11.54 6.23 16.30; F40 10.16 8.56 15.70; F43 10.86 7.35 13.63; F58 8.60 5.91 16.45; F64 8.46 6.97 13.86; F81 10.44 4.86 14.20; Hf101 9.96 6.53 15.32"}, {"state": "the surface with 3 hfac on its Hf atom and 3 F fewer", "formula": "Hf₂₁C₁₅H₃O₆F₉₉", "other_starts_relaxed_by_dft_lie_higher_by_eV": [0.04, 0.05, 0.27, 0.27], "bonded_neighbours_Å": {"Hf98": "O115 2.02, O143 2.11, O131 2.15, O129 2.16, O117 2.23, F78 2.04, F55 2.06"}, "bonds_that_tie_it_to_the_surface_Å": {"Hf98": [2.04, 2.06]}, "ligands'_bonds_to_metal_atoms_Å": ["hfac: O103–Hf96 2.21, O115–Hf98 2.02", "hfac: O117–Hf96 2.42, O117–Hf98 2.23, O129–Hf98 2.16", "hfac: O131–Hf98 2.15, O143–Hf98 2.11"], "rise_from_its_starting_place_Å": 0.93, "bader_charges_e": {"Hf98": 2.85, "O103": -1.25, "O115": -1.22, "O117": -1.25, "O129": -1.23, "O131": -1.21, "O143": -1.23, "sum over the ligands": -2.02}, "gap_eV": {"r²SCAN+rVV10": 2.73, "HSE06-D3(BJ)": 3.57}, "dipole_e_Å": 1.42}, {"state": "the surface with 4 hfac on its Hf atom and 4 F fewer", "formula": "Hf₂₁C₂₀H₄O₈F₁₀₄", "other_starts_relaxed_by_dft_lie_higher_by_eV": [0.08, 0.5, 0.53, 0.55, 0.56, 0.58, 0.65], "bonded_neighbours_Å": {"Hf97": "O128 2.09, O142 2.11, O156 2.14, O114 2.14, O144 2.17, O116 2.24, O130 2.25, F39 2.18"}, "bonds_that_tie_it_to_the_surface_Å": {"Hf97": [2.18]}, "ligands'_bonds_to_metal_atoms_Å": ["hfac: O102–Hf86 2.09, O114–Hf97 2.14", "hfac: O116–Hf97 2.24, F119–Hf85 2.49, O128–Hf97 2.09", "hfac: O130–Hf97 2.25, O142–Hf97 2.11", "hfac: O144–Hf97 2.17, O156–Hf97 2.14"], "rise_from_its_starting_place_Å": 2.79, "bader_charges_e": {"Hf97": 2.83, "O102": -1.24, "O114": -1.24, "O116": -1.18, "O128": -1.21, "O130": -1.2, "O142": -1.23, "O144": -1.23, "O156": -1.2, "sum over the ligands": -2.74}, "gap_eV": {"r²SCAN+rVV10": 2.97, "HSE06-D3(BJ)": 3.8}, "band_edges_from_the_vacuum_eV": {"r²SCAN+rVV10": {"highest_filled": -7.28, "lowest_empty": -4.31}, "HSE06-D3(BJ)": {"highest_filled": -7.77, "lowest_empty": -3.97}}, "dipole_e_Å": 0.97, "positions_Å": "F39 10.14 9.13 16.17; Hf85 11.34 3.97 12.44; Hf86 11.44 9.87 14.82; Hf97 10.00 8.13 18.11; O102 12.39 10.38 16.60; C103 13.33 10.27 17.45; C104 13.83 11.60 18.06; F105 12.98 12.59 17.82; F106 15.04 11.91 17.58; F107 13.95 11.48 19.40; C108 13.87 9.11 17.96; C109 13.15 7.92 17.97; C110 13.64 6.74 18.83; F111 12.99 6.77 20.01; F112 14.95 6.81 19.10; F113 13.38 5.57 18.25; O114 12.01 7.77 17.46; H115 14.76 9.17 18.58; O116 9.97 6.54 16.54; C117 9.18 5.58 16.46; C118 9.59 4.42 15.55; F119 10.52 4.83 14.63; F120 10.13 3.42 16.23; F121 8.55 3.95 14.85; C122 7.95 5.42 17.11; C123 7.40 6.53 17.71; C124 5.98 6.51 18.26; F125 5.99 6.84 19.56; F126 5.41 5.30 18.15; F127 5.22 7.40 17.61; O128 7.98 7.66 17.86; H129 7.37 4.52 16.99; O130 8.92 8.36 20.07; C131 8.58 7.56 20.97; C132 7.70 8.17 22.07; F133 8.48 8.89 22.90; F134 6.79 8.98 21.54; F135 7.08 7.23 22.79; C136 8.97 6.21 21.07; C137 9.84 5.70 20.13; C138 10.37 4.27 20.28; F139 9.72 3.58 21.22; F140 11.67 4.29 20.61; F141 10.25 3.61 19.12; O142 10.30 6.30 19.11; H143 8.62 5.61 21.89; O144 11.32 9.04 19.57; C145 11.22 10.06 20.31; C146 12.13 10.04 21.54; F147 11.53 9.29 22.48; F148 13.31 9.48 21.27; F149 12.34 11.26 22.04; C150 10.35 11.13 20.11; C151 9.47 11.09 19.04; C152 8.63 12.33 18.70; F153 7.42 11.98 18.29; F154 9.25 12.99 17.71; F155 8.51 13.16 19.74; O156 9.30 10.15 18.22; H157 10.39 11.99 20.76"}, {"state": "Hhfac", "formula": "C₅H₂O₂F₆", "bonded_neighbours_Å": {"H1": "O14 1.01"}, "bader_charges_e": {"H1": 0.65, "O14": -1.16}}, {"state": "HF", "formula": "HF", "bonded_neighbours_Å": {"H1": "F2 0.92"}, "bader_charges_e": {"H1": 0.72, "F2": -0.72}}, {"state": "the surface without its Hf atom and 4 F", "formula": "Hf₂₀F₈₀", "other_starts_relaxed_by_dft_lie_higher_by_eV": [0.06, 0.06, 0.12, 0.28], "bonded_neighbours_Å": {"F39": "Hf86 2.06, Hf93 2.19", "F60": "Hf91 1.89", "Hf86": "F40 1.87, F39 2.06, F75 2.07, F38 2.09, F29 2.10, F41 2.11, F4 2.19", "Hf85": "F17 2.03, F23 2.03, F69 2.04, F49 2.05, F10 2.07, F77 2.08, F63 2.14", "Hf91": "F60 1.89, F30 1.95, F72 2.06, F28 2.10, F66 2.12, F59 2.15, F26 2.18", "F54": "Hf88 1.89", "F77": "Hf85 2.08, Hf99 2.17", "Hf88": "F34 1.89, F54 1.89, F79 2.11, F19 2.13, F64 2.19, F72 2.19, F8 2.30"}, "gap_eV": {"r²SCAN+rVV10": 6.17, "HSE06-D3(BJ)": 7.77}, "dipole_e_Å": 0.2, "positions_Å": "F39 10.83 -3.71 14.05; F54 17.35 -6.09 15.37; F60 8.37 -4.95 13.74; F77 12.93 -8.37 13.70; Hf85 11.38 -7.84 12.42; Hf86 11.46 -1.85 14.67; Hf88 15.67 -5.58 14.66; Hf91 7.07 -4.49 12.45"}, {"state": "Hf(hfac)₄", "formula": "HfC₂₀H₄O₈F₂₄", "bonded_neighbours_Å": {"Hf1": "8 O at 2.14 to 2.18"}, "bader_charges_e": {"Hf1": 2.82, "O2": -1.21, "O14": -1.21, "O16": -1.21, "O28": -1.21, "O30": -1.21, "O42": -1.21, "O44": -1.21, "O56": -1.21}, "homo_lumo_gap_eV": {"r²SCAN+rVV10": 3.03, "HSE06-D3(BJ)": 3.87}, "positions_Å": "Hf1 10.50 10.59 11.05; O2 10.98 11.25 9.06; C3 10.58 12.19 8.31; C4 11.46 12.40 7.08; F5 11.48 11.29 6.33; F6 12.71 12.67 7.45; F7 11.02 13.41 6.31; C8 9.46 12.98 8.52; C9 8.63 12.72 9.60; C10 7.36 13.55 9.81; F11 6.29 12.75 9.90; F12 7.15 14.42 8.83; F13 7.46 14.23 10.96; O14 8.81 11.84 10.49; H15 9.20 13.76 7.81; O16 12.65 10.56 11.10; C17 13.51 9.81 10.58; C18 14.95 10.22 10.93; F19 15.86 9.42 10.38; F20 15.12 10.20 12.26; F21 15.18 11.47 10.50; C22 13.30 8.70 9.77; C23 12.00 8.29 9.46; C24 11.79 7.05 8.59; F25 11.10 6.13 9.29; F26 12.94 6.49 8.19; F27 11.08 7.37 7.51; O28 10.93 8.83 9.84; H29 14.14 8.14 9.39; O30 8.74 9.37 11.09; C31 8.42 8.32 11.71; C32 7.01 7.81 11.37; F33 6.70 6.69 12.02; F34 6.93 7.57 10.05; F35 6.11 8.75 11.68; C36 9.19 7.62 12.63; C37 10.48 8.05 12.95; C38 11.32 7.25 13.96; F39 12.44 6.82 13.36; F40 10.67 6.18 14.44; F41 11.67 8.03 14.98; O42 11.08 9.05 12.49; H43 8.80 6.73 13.10; O44 11.18 12.63 11.40; C45 10.82 13.55 12.17; C46 11.42 14.92 11.81; F47 10.98 15.29 10.60; F48 11.08 15.87 12.69; F49 12.75 14.84 11.76; C50 9.95 13.44 13.25; C51 9.45 12.19 13.58; C52 8.55 12.02 14.82; F53 8.34 13.18 15.45; F54 9.13 11.18 15.68; F55 7.37 11.52 14.46; O56 9.66 11.11 12.97; H57 9.70 14.30 13.84"}, {"state": "HfF₄", "formula": "HfF₄", "bonded_neighbours_Å": {"Hf1": "F5 1.89, F2 1.89, F4 1.89, F3 1.89"}, "bader_charges_e": {"Hf1": 2.78, "F5": -0.69}}]}, "notes_on_the_results": {"doubts": ["In the surface with 3 hfac on its Hf atom and 3 F fewer the ligands come within 2.5 Å of their periodic images, so its energy is that of a crowded layer.", "In the surface with 3 hfac on its Hf atom and 3 F fewer, 5 atoms that lay over 6 Å from the site have moved by over 0.9 Å, so its energy includes a wider rearrangement, and may depend on the cell.", "In the surface with 4 hfac on its Hf atom and 4 F fewer the ligands come within 2.6 Å of their periodic images, so its energy is that of a crowded layer."]}, "run_times": ["r²SCAN+rVV10 relaxation in our DFT code, with the learned potential PET-MAD choosing the steps, 24 runs (100 to 157 atoms): 50 to 451 s each on 16 vCPUs (AMD EPYC, AMD EPYC 9755, Intel Xeon).", "r²SCAN+rVV10 single point in our DFT code, with a search for lower electronic states, 24 runs (100 to 157 atoms): 89 to 974 s each on 16 vCPUs (AMD EPYC, AMD EPYC 9755, Intel Xeon).", "search for low forms with the learned potential PET-MAD and D3(BJ), 11 runs (100 to 157 atoms): 1,442 to 6,205 s each on 16 vCPUs (AMD EPYC, Intel Xeon).", "search for low forms with the learned potential PET-MAD and D3(BJ) (105 atoms): 1,984 s on 32 vCPUs (AMD EPYC).", "rev-vdW-DF2 single point in our DFT code, with a search for lower electronic states, 5 runs (100 to 157 atoms): 50 to 154 s each on 16 vCPUs (AMD EPYC, AMD EPYC 9755, Intel Xeon).", "RPBE single point in our DFT code, with a search for lower electronic states, 5 runs (100 to 157 atoms): 32 to 120 s each on 16 vCPUs (AMD EPYC, AMD EPYC 9755, Intel Xeon).", "HSE06-D3(BJ) single point in our DFT code, with a search for lower electronic states (105 atoms): 20 s on one H200.", "ωB97M-V single point in our DFT code, with a search for lower electronic states (105 atoms): 47 s on one H200.", "HSE06-D3(BJ) single point in our DFT code, with a search for lower electronic states, 3 runs (100 to 144 atoms): 699 to 877 s each on 16 vCPUs (Intel Xeon).", "ωB97M-V single point in our DFT code, with a search for lower electronic states, 3 runs (100 to 144 atoms): 3,264 to 3,817 s each on 16 vCPUs (Intel Xeon).", "HSE06-D3(BJ) single point in our DFT code, with a search for lower electronic states (157 atoms): 25 s on one H100.", "ωB97M-V single point in our DFT code, with a search for lower electronic states (157 atoms): 71 s on one H100.", "search for a molecule's low forms with the learned potential OrbMol-v2, 4 runs (2 to 57 atoms): 16 to 1,198 s each on 8 vCPUs (AMD EPYC, Intel Xeon).", "r²SCAN+rVV10 relaxation of a molecule in our DFT code, with the learned potential OrbMol-v2 choosing the steps, 4 runs (2 to 57 atoms): 12 to 90 s each on 16 vCPUs (AMD EPYC).", "r²SCAN+rVV10 single point of a molecule in our DFT code, with a search for lower electronic states, 2 runs (15 to 57 atoms): 29 to 119 s each on 16 vCPUs (AMD EPYC).", "rev-vdW-DF2 single point of a molecule in our DFT code, with a search for lower electronic states, 2 runs (15 to 57 atoms): 20 to 66 s each on 16 vCPUs (AMD EPYC).", "RPBE single point of a molecule in our DFT code, with a search for lower electronic states, 2 runs (15 to 57 atoms): 13 to 42 s each on 16 vCPUs (AMD EPYC).", "HSE06-D3(BJ) single point of a molecule in our DFT code, with a search for lower electronic states, 3 runs (5 to 57 atoms): 11 to 21 s each on one H200.", "ωB97M-V single point of a molecule in our DFT code, with a search for lower electronic states (15 atoms): 22 s on one H200.", "r²SCAN+rVV10 single point of a molecule in our DFT code, with a search for lower electronic states, 2 runs (2 to 5 atoms): 32 to 57 s each on 8 vCPUs (AMD EPYC).", "rev-vdW-DF2 single point of a molecule in our DFT code, with a search for lower electronic states, 2 runs (2 to 5 atoms): 18 to 22 s each on 8 vCPUs (AMD EPYC).", "RPBE single point of a molecule in our DFT code, with a search for lower electronic states, 2 runs (2 to 5 atoms): 9 to 11 s each on 8 vCPUs (AMD EPYC).", "HSE06-D3(BJ) single point of a molecule in our DFT code, with a search for lower electronic states (2 atoms): 19 s on 8 vCPUs (AMD EPYC).", "ωB97M-V single point of a molecule in our DFT code, with a search for lower electronic states (2 atoms): 66 s on 8 vCPUs (AMD EPYC).", "ωB97M-V single point of a molecule in our DFT code, with a search for lower electronic states, 2 runs (5 to 57 atoms): 17 to 55 s each on one H100."]}